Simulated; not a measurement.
{"material": "TaN on AlGaN₂(10-10)", "family": "contacts to nitride semiconductors", "design": {"semiconductor": "AlGaN2", "face": "(10-10)", "contact": "TaN"}, "name": "TaN on AlGaN₂(10-10)", "semiconductor": "AlGaN2", "semiconductor_face": "(10-10)", "contact": "TaN", "contact_structure": "rock salt", "contact_space_group": "Fm-3m", "spin": "none, so any magnetic order is left out", "terminating_element": null, "segregated_element": null, "method": "Periodic cells of alternating semiconductor and contact, each with two interfaces and its own orientation of the contact, which takes the strain. The learned potential PET-MAD chose each cell's endings and arrangement. Our DFT code then relaxed all but the semiconductor's middle in r²SCAN (PAW, 480 eV). A barrier joins r²SCAN's Fermi level to the bulk's HSE06 band edges through the electrostatic potential in that middle, with spin–orbit coupling in the valence edge. It is the named face's, and the interface energy is the mean of that face's and the opposite one's. The interface energy is against the bulk semiconductor and a bulk supercell of the strained contact that is free to distort, at the chemical potentials given, which are in the middle of any range that is left free, and against the pure element for any added atoms. That supercell has the area in which the cell was searched, and is at least 8 Å thick. The interface energy with no reservoir has each cell at the potentials that favour it least, of those that the two crystals allow with the difference between the two mixed elements held as given. A relaxation has settled once its forces are under 0.12 eV/Å and the next step promises under 0.03 eV, or once they are under 0.35 eV/Å and two steps have gained under 0.03 eV.", "check_against_measurements": {"summary": "This method failed its comparison with measurements on such contacts. Against published electron barriers of 13 contacts on GaN and AlN, it was 1.16 eV off (root mean square), though studies of n-type and p-type layers differ by more than that among themselves. Within one study, the difference between two contacts was 1.00 eV off, which is worse than the 0.42 eV of predicting none. AlGaN₂, BN, most compounds and interface energies are unchecked. That comparison came before the search was made to favour stoichiometric faces, and a rerun of most of its cases was still worse than predicting none. The calculated gaps of GaN and AlN are 3.15 and 5.61 eV, against a measured 3.43 (Liu et al., MRS Proceedings) and 6.02 (Physical Review B 82, 075208, 2010). So these values are this method's, and aren't known to be a real contact's.", "properties": {}}, "notes": ["this face is nonpolar, but the ordered crystal's two sides differ, so the barrier is one side's, and is rough, as the potential's slope in the semiconductor's middle is followed in a straight line to the face", "every interface is clean and at 0 K; the search lets the outer 3 to 4 Å of each crystal mix, which for a reactive metal can take up most or all of the contact, as that may be only 11 Å thick", "the search is short and can miss the lowest arrangement, and the barriers have no image lowering or band bending", "the k-mesh is shifted to leave out the zone's centre, so states at a band's very edge aren't sampled; a negative barrier means that the Fermi level lies in the band, and its size is rough", "VASP supplied the band edges' small steps from the k-mesh to the true extrema, and the spin–orbit shift", "the two mixed elements' chemical potentials differ as the energies of formation of AlN and GaN do, or as nearly as the contact allows", "AlGaN₂ is an ordered crystal, which stands for the alloy with equal parts"], "caution": "Some of these results are doubtful; see the notes after them.", "electron_barrier_eV": 0.34, "hole_barrier_eV": 3.85, "hse06_band_gap_eV": 4.18, "interface_energy_J_per_m2": 0.15, "interface_energy_with_no_reservoir_J_per_m2": 0.8, "values_are": "means over the cells", "cells_without_a_result": 0, "barrier_standard_error_eV": 0.35, "barrier_standard_error_is": "from these cells' scatter", "chemical_potentials_against_the_elements_eV": {"Al": -2.6, "Ga": -0.65, "N": -0.65, "Ta": -1.28}, "cells": [{"contact_face": "(111)", "contact_strains_percent": [1.2, -5.3], "area_angstrom2": 32.1, "formula": "Al18Ga19N60Ta19", "electron_barrier_eV": 0.69, "hole_barrier_eV": 3.49, "interface_energy_J_per_m2": -0.14, "rough_electron_barrier_at_the_opposite_face_eV": 1.95, "k_mesh": [6, 6, 1], "largest_force_eV_per_angstrom": 0.183, "relaxation_settled": true, "thickest_mixed_layer_angstrom": 0.0, "contact_atoms": 39, "contact_atoms_over_3.6_angstrom_from_the_semiconductors": 25, "structure_from_the_learned_potential": {"lattice_angstrom": [[3.145, 5.098, 0.0], [-3.145, 5.098, 0.0], [0.128, 2.018, 39.589]], "species": ["Ta", "Ta", "Ta", "Ta", "N", "N", "N", "N", "Ta", "Ta", "N", "N", "N", "N", "Ga", "Ga", "Al", "Al", "N", "N", "N", "N", "Ga", "Ga", "Al", "Al", "N", "N", "N", "N", "Ga", "Ga", "Al", "N", "Al", "N", "Ga", "N", "Ga", "N", "Al", "N", "Al", "N", "Ga", "N", "Ga", "N", "Al", "N", "Al", "N", "Ga", "N", "Ga", "N", "Al", "N", "Al", "N", "Ga", "N", "Ga", "N", "Al", "N", "Al", "N", "Ga", "N", "Ga", "N", "Al", "Al", "N", "N", "N", "N", "Ga", "Ga", "Al", "Al", "N", "N", "N", "N", "Ga", "Ta", "Ta", "N", "N", "N", "N", "Ta", "Ta", "Ta", "N", "N", "N", "N", "Ta", "Ta", "Ta", "Ta", "N", "N", "N", "N", "Ta", "Ta", "Ta", "Ta", "N", "N", "N", "N"], "cartesian_positions_angstrom": [[-0.018, 0.838, -17.306], [0.026, 6.048, -17.171], [1.628, 3.407, -17.019], [-1.687, 3.392, -17.128], [-1.595, 6.706, -16.079], [1.603, 6.694, -16.057], [-0.018, 4.331, -15.969], [0.006, 9.437, -15.878], [-1.577, 5.01, -14.506], [1.584, 5.021, -14.503], [-1.573, 3.307, -13.757], [1.572, 3.309, -13.757], [-0.004, 5.713, -13.272], [0.003, 0.616, -13.254], [-0.001, 7.624, -13.072], [0.002, 2.527, -13.073], [0.0, 5.077, -11.381], [0.001, 10.175, -11.376], [-0.0, 8.289, -11.287], [-0.001, 3.193, -11.288], [1.572, 5.663, -10.484], [-1.572, 5.664, -10.482], [-1.574, 7.629, -10.396], [1.573, 7.628, -10.396], [-1.572, 5.096, -8.632], [1.572, 5.096, -8.633], [1.572, 3.204, -8.605], [-1.574, 3.204, -8.605], [-0.0, 0.578, -7.734], [-0.0, 5.676, -7.733], [-0.0, 2.542, -7.699], [-0.0, 7.639, -7.699], [0.001, 5.107, -5.9], [-0.0, 3.213, -5.899], [0.001, 0.009, -5.901], [-0.0, 8.31, -5.899], [-1.573, 2.55, -4.994], [1.573, 5.681, -4.994], [1.573, 2.55, -4.994], [-1.573, 5.681, -4.994], [1.573, 5.109, -3.178], [1.573, 3.217, -3.178], [-1.573, 5.109, -3.178], [-1.573, 3.217, -3.178], [0.0, 2.55, -2.27], [0.0, 0.584, -2.27], [0.0, 7.647, -2.27], [0.0, 5.681, -2.27], [0.0, 0.012, -0.454], [0.0, 8.314, -0.454], [0.0, 5.109, -0.454], [0.0, 3.217, -0.454], [1.573, 2.55, 0.454], [-1.573, 5.681, 0.454], [-1.573, 2.55, 0.454], [1.573, 5.681, 0.454], [-1.573, 5.109, 2.27], [-1.573, 3.217, 2.27], [1.573, 5.109, 2.27], [1.573, 3.217, 2.27], [0.0, 7.647, 3.178], [0.0, 5.681, 3.178], [0.0, 2.55, 3.178], [0.0, 0.584, 3.178], [0.0, 5.109, 4.994], [0.0, 3.217, 4.994], [0.0, 0.012, 4.994], [0.0, 8.314, 4.994], [-1.572, 2.557, 5.898], [1.573, 5.688, 5.884], [1.573, 2.55, 5.902], [-1.573, 5.685, 5.898], [1.574, 5.096, 7.643], [-1.572, 5.118, 7.673], [-1.572, 3.228, 7.776], [1.573, 3.204, 7.793], [0.021, 5.69, 8.537], [-0.021, 0.591, 8.541], [-0.019, 2.54, 8.675], [0.02, 7.64, 8.678], [0.061, 5.08, 10.26], [3.085, 5.077, 10.267], [-0.015, 3.169, 10.639], [0.018, 8.268, 10.637], [-1.571, 5.485, 11.042], [1.57, 5.616, 11.154], [-1.563, 7.382, 11.47], [-1.56, 3.573, 11.94], [1.559, 5.426, 13.023], [0.162, 9.671, 13.376], [-1.575, 7.3, 13.385], [-0.187, 4.568, 13.376], [1.571, 7.316, 13.5], [-1.61, 5.605, 14.655], [-0.105, 8.05, 14.728], [0.115, 2.929, 14.718], [-1.531, 3.815, 15.951], [-0.01, 1.285, 16.046], [-0.039, 6.306, 15.906], [1.558, 3.941, 15.822], [-1.525, 7.288, 17.23], [0.135, 4.642, 17.187], [-0.054, 9.675, 17.124], [1.408, 7.167, 17.174], [0.074, 8.082, 18.67], [1.715, 5.506, 18.57], [-1.59, 5.451, 18.391], [-0.109, 2.896, 18.465], [0.174, 1.254, 19.889], [-1.457, 3.854, 19.928], [1.473, 3.738, 19.807], [0.007, 6.213, 19.767], [-1.344, 7.15, 21.124], [0.138, 4.699, 21.252], [-0.028, 9.705, 21.039], [1.598, 7.084, 21.035]]}, "structure_relaxed_in_r2scan": {"lattice_angstrom": [[3.145, 5.098, 0.0], [-3.145, 5.098, 0.0], [0.2, 1.975, 39.563]], "species": ["Ta", "Ta", "Ta", "Ta", "N", "N", "N", "N", "Ta", "Ta", "N", "N", "N", "N", "Ga", "Ga", "Al", "Al", "N", "N", "N", "N", "Ga", "Ga", "Al", "Al", "N", "N", "N", "N", "Ga", "Ga", "Al", "N", "Al", "N", "Ga", "N", "Ga", "N", "Al", "N", "Al", "N", "Ga", "N", "Ga", "N", "Al", "N", "Al", "N", "Ga", "N", "Ga", "N", "Al", "N", "Al", "N", "Ga", "N", "Ga", "N", "Al", "N", "Al", "N", "Ga", "N", "Ga", "N", "Al", "Al", "N", "N", "N", "N", "Ga", "Ga", "Al", "Al", "N", "N", "N", "N", "Ga", "Ta", "Ta", "N", "N", "N", "N", "Ta", "Ta", "Ta", "N", "N", "N", "N", "Ta", "Ta", "Ta", "Ta", "N", "N", "N", "N", "Ta", "Ta", "Ta", "Ta", "N", "N", "N", "N"], "cartesian_positions_angstrom": [[-0.016, 0.99, -17.27], [0.01, 6.158, -17.14], [1.684, 3.543, -17.078], [-1.748, 3.488, -17.109], [-1.596, 6.795, -16.098], [1.593, 6.779, -16.048], [-0.017, 4.399, -15.946], [-0.004, 9.537, -15.837], [-1.59, 5.027, -14.516], [1.578, 5.044, -14.487], [-1.573, 3.346, -13.736], [1.575, 3.346, -13.736], [-0.004, 5.742, -13.243], [-0.002, 0.647, -13.216], [-0.001, 7.654, -13.079], [0.002, 2.56, -13.082], [-0.002, 5.106, -11.391], [0.0, 10.202, -11.382], [-0.0, 8.316, -11.271], [0.0, 3.222, -11.273], [1.57, 5.69, -10.468], [-1.572, 5.691, -10.466], [-1.574, 7.653, -10.404], [1.574, 7.653, -10.404], [-1.572, 5.109, -8.642], [1.571, 5.109, -8.644], [1.572, 3.216, -8.591], [-1.573, 3.216, -8.592], [-0.001, 0.589, -7.728], [0.0, 5.687, -7.727], [-0.0, 2.552, -7.702], [-0.0, 7.65, -7.703], [-0.0, 5.111, -5.911], [0.0, 3.218, -5.886], [-0.0, 0.013, -5.911], [-0.0, 8.315, -5.886], [-1.573, 2.55, -4.994], [1.573, 5.681, -4.994], [1.573, 2.55, -4.994], [-1.573, 5.681, -4.994], [1.573, 5.109, -3.178], [1.573, 3.217, -3.178], [-1.573, 5.109, -3.178], [-1.573, 3.217, -3.178], [0.0, 2.55, -2.27], [0.0, 0.584, -2.27], [0.0, 7.647, -2.27], [0.0, 5.681, -2.27], [0.0, 0.012, -0.454], [0.0, 8.314, -0.454], [0.0, 5.109, -0.454], [0.0, 3.217, -0.454], [1.573, 2.55, 0.454], [-1.573, 5.681, 0.454], [-1.573, 2.55, 0.454], [1.573, 5.681, 0.454], [-1.573, 5.109, 2.27], [-1.573, 3.217, 2.27], [1.573, 5.109, 2.27], [1.573, 3.217, 2.27], [0.0, 7.647, 3.178], [0.0, 5.681, 3.178], [0.0, 2.55, 3.178], [0.0, 0.584, 3.178], [0.0, 5.109, 4.994], [0.0, 3.217, 4.994], [0.0, 0.012, 4.994], [0.0, 8.314, 4.994], [-1.572, 2.562, 5.918], [1.573, 5.694, 5.867], [1.573, 2.555, 5.923], [-1.573, 5.692, 5.882], [1.572, 5.107, 7.646], [-1.574, 5.133, 7.683], [-1.572, 3.239, 7.761], [1.572, 3.211, 7.779], [0.024, 5.699, 8.526], [-0.025, 0.6, 8.528], [-0.024, 2.552, 8.697], [0.025, 7.653, 8.699], [0.063, 5.094, 10.277], [3.082, 5.091, 10.282], [-0.005, 3.188, 10.586], [0.01, 8.292, 10.581], [-1.575, 5.497, 11.011], [1.571, 5.648, 11.168], [-1.555, 7.394, 11.448], [-1.551, 3.56, 11.958], [1.54, 5.434, 13.034], [0.139, 9.663, 13.344], [-1.574, 7.298, 13.354], [-0.196, 4.541, 13.307], [1.552, 7.333, 13.483], [-1.613, 5.614, 14.646], [-0.106, 8.06, 14.718], [0.13, 2.914, 14.69], [-1.542, 3.798, 15.938], [-0.009, 1.242, 15.995], [0.031, 6.245, 15.747], [1.468, 3.911, 15.83], [-1.485, 7.205, 17.163], [0.042, 4.734, 17.208], [-0.126, 9.616, 17.084], [1.433, 7.075, 17.088], [0.145, 8.05, 18.599], [1.718, 5.492, 18.563], [-1.668, 5.432, 18.394], [-0.067, 2.873, 18.324], [0.169, 1.308, 19.858], [-1.333, 3.801, 19.815], [1.51, 3.683, 19.766], [0.001, 6.182, 19.721], [-1.29, 7.156, 21.146], [0.19, 4.732, 21.21], [0.061, 9.683, 20.957], [1.6, 7.122, 21.031]]}}, {"contact_face": "(111)", "contact_strains_percent": [1.2, -5.3], "area_angstrom2": 32.1, "formula": "Al18Ga18N60Ta20", "electron_barrier_eV": -0.02, "hole_barrier_eV": 4.2, "interface_energy_J_per_m2": 0.44, "rough_electron_barrier_at_the_opposite_face_eV": 2.4, "k_mesh": [6, 6, 1], "largest_force_eV_per_angstrom": 0.091, "relaxation_settled": true, "thickest_mixed_layer_angstrom": 0.0, "contact_atoms": 44, "contact_atoms_over_3.6_angstrom_from_the_semiconductors": 32, "structure_from_the_learned_potential": {"lattice_angstrom": [[3.145, 5.098, 0.0], [-3.145, 5.098, 0.0], [0.206, -2.19, 39.802]], "species": ["N", "N", "N", "N", "Ta", "Ta", "Ta", "N", "N", "N", "N", "Ta", "Al", "Al", "N", "N", "N", "N", "Ga", "Ga", "Al", "Al", "N", "N", "N", "N", "Ga", "Ga", "Al", "N", "Al", "N", "Ga", "N", "Ga", "N", "Al", "N", "Al", "N", "Ga", "N", "Ga", "N", "Al", "N", "Al", "N", "Ga", "N", "Ga", "N", "Al", "N", "Al", "N", "Ga", "N", "Ga", "N", "Al", "N", "Al", "N", "Ga", "N", "Ga", "N", "Al", "Al", "N", "N", "N", "N", "Ga", "Ga", "Al", "Al", "N", "N", "N", "N", "Ga", "Ga", "Ta", "Ta", "N", "N", "N", "N", "Ta", "Ta", "N", "N", "N", "N", "Ta", "Ta", "Ta", "Ta", "N", "N", "N", "N", "Ta", "Ta", "Ta", "Ta", "N", "N", "N", "N", "Ta", "Ta", "Ta", "Ta"], "cartesian_positions_angstrom": [[-1.533, 4.073, -15.954], [1.519, 4.149, -16.072], [0.02, 6.666, -15.882], [-0.056, 1.558, -16.002], [-1.52, 5.802, -14.712], [1.529, 5.781, -14.648], [0.016, 3.291, -14.655], [-1.671, 7.495, -13.624], [1.687, 7.485, -13.621], [0.01, 5.062, -13.412], [-0.002, 10.178, -13.366], [0.008, 8.254, -13.11], [-0.001, 4.94, -11.408], [0.001, 0.201, -11.353], [0.002, 8.399, -11.203], [-0.0, 3.153, -11.182], [-1.53, 5.691, -10.511], [1.53, 5.69, -10.512], [-1.607, 7.638, -10.379], [1.61, 7.637, -10.377], [-1.564, 5.093, -8.645], [1.564, 5.092, -8.646], [1.59, 3.205, -8.582], [-1.59, 3.206, -8.581], [-0.001, 0.583, -7.755], [0.0, 5.672, -7.736], [0.0, 2.549, -7.702], [-0.0, 7.637, -7.683], [0.001, 5.103, -5.901], [-0.0, 3.209, -5.895], [0.001, 0.013, -5.909], [-0.0, 8.314, -5.886], [-1.573, 2.55, -4.994], [1.573, 5.681, -4.994], [1.573, 2.55, -4.994], [-1.573, 5.681, -4.994], [1.573, 5.109, -3.178], [1.573, 3.217, -3.178], [-1.573, 5.109, -3.178], [-1.573, 3.217, -3.178], [0.0, 2.55, -2.27], [0.0, 0.584, -2.27], [0.0, 7.647, -2.27], [0.0, 5.681, -2.27], [0.0, 0.012, -0.454], [0.0, 8.314, -0.454], [0.0, 5.109, -0.454], [0.0, 3.217, -0.454], [1.573, 2.55, 0.454], [-1.573, 5.681, 0.454], [-1.573, 2.55, 0.454], [1.573, 5.681, 0.454], [-1.573, 5.109, 2.27], [-1.573, 3.217, 2.27], [1.573, 5.109, 2.27], [1.573, 3.217, 2.27], [0.0, 7.647, 3.178], [0.0, 5.681, 3.178], [0.0, 2.55, 3.178], [0.0, 0.584, 3.178], [0.0, 5.109, 4.994], [0.0, 3.217, 4.994], [0.0, 0.012, 4.994], [0.0, 8.314, 4.994], [-1.572, 2.552, 5.887], [1.572, 5.686, 5.907], [1.573, 2.552, 5.886], [-1.573, 5.686, 5.908], [-1.572, 5.1, 7.679], [1.573, 5.1, 7.678], [1.573, 3.211, 7.756], [-1.573, 3.212, 7.756], [0.001, 5.678, 8.598], [-0.001, 0.58, 8.599], [0.0, 2.54, 8.627], [-0.0, 7.638, 8.629], [0.001, 5.092, 10.343], [-0.0, 10.19, 10.343], [-0.001, 3.21, 10.529], [-0.0, 8.309, 10.533], [-1.572, 5.709, 11.236], [1.572, 5.703, 11.246], [1.574, 7.695, 11.459], [-1.575, 7.703, 11.467], [-1.581, 5.178, 13.153], [1.581, 5.179, 13.172], [-1.57, 3.242, 13.397], [1.568, 3.25, 13.398], [0.007, 0.956, 13.766], [-0.006, 5.992, 13.791], [-0.026, 2.74, 14.931], [0.012, 7.806, 14.916], [-1.608, 6.952, 16.036], [1.607, 6.91, 16.098], [0.022, 4.349, 16.183], [-0.039, 9.495, 16.007], [-0.03, 6.14, 17.225], [-1.67, 3.582, 17.324], [1.68, 3.53, 17.422], [0.067, 0.897, 17.256], [0.127, 7.752, 18.79], [-1.425, 5.251, 18.711], [1.526, 5.338, 18.582], [-0.036, 2.714, 18.541], [0.189, 4.327, 19.995], [1.782, 6.938, 20.015], [-1.6, 7.019, 19.9], [0.015, 9.617, 19.862], [0.046, 6.154, 21.146], [-1.553, 3.663, 21.135], [1.854, 3.561, 21.308], [0.199, 0.974, 21.384], [0.118, 2.832, 22.459], [1.606, 5.309, 22.576], [-1.31, 5.238, 22.641], [0.306, 7.789, 22.599]]}, "structure_relaxed_in_r2scan": {"lattice_angstrom": [[3.145, 5.098, 0.0], [-3.145, 5.098, 0.0], [0.316, -2.014, 39.684]], "species": ["N", "N", "N", "N", "Ta", "Ta", "Ta", "N", "N", "N", "N", "Ta", "Al", "Al", "N", "N", "N", "N", "Ga", "Ga", "Al", "Al", "N", "N", "N", "N", "Ga", "Ga", "Al", "N", "Al", "N", "Ga", "N", "Ga", "N", "Al", "N", "Al", "N", "Ga", "N", "Ga", "N", "Al", "N", "Al", "N", "Ga", "N", "Ga", "N", "Al", "N", "Al", "N", "Ga", "N", "Ga", "N", "Al", "N", "Al", "N", "Ga", "N", "Ga", "N", "Al", "Al", "N", "N", "N", "N", "Ga", "Ga", "Al", "Al", "N", "N", "N", "N", "Ga", "Ga", "Ta", "Ta", "N", "N", "N", "N", "Ta", "Ta", "N", "N", "N", "N", "Ta", "Ta", "Ta", "Ta", "N", "N", "N", "N", "Ta", "Ta", "Ta", "Ta", "N", "N", "N", "N", "Ta", "Ta", "Ta", "Ta"], "cartesian_positions_angstrom": [[-1.574, 4.102, -15.81], [1.499, 4.149, -16.009], [0.068, 6.716, -15.822], [-0.044, 1.579, -15.949], [-1.505, 5.85, -14.666], [1.513, 5.822, -14.622], [0.002, 3.318, -14.614], [-1.664, 7.548, -13.595], [1.711, 7.491, -13.535], [0.009, 5.092, -13.37], [0.014, 10.234, -13.35], [0.033, 8.299, -13.133], [-0.002, 4.968, -11.397], [-0.001, 0.223, -11.358], [-0.001, 8.421, -11.22], [0.001, 3.184, -11.151], [-1.536, 5.71, -10.487], [1.534, 5.709, -10.489], [-1.598, 7.659, -10.39], [1.599, 7.658, -10.39], [-1.566, 5.102, -8.651], [1.566, 5.101, -8.652], [1.593, 3.216, -8.564], [-1.593, 3.216, -8.565], [-0.0, 0.593, -7.741], [0.0, 5.677, -7.724], [0.0, 2.557, -7.712], [0.0, 7.641, -7.684], [-0.0, 5.102, -5.911], [0.0, 3.21, -5.883], [-0.0, 0.012, -5.919], [-0.0, 8.315, -5.87], [-1.573, 2.55, -4.994], [1.573, 5.681, -4.994], [1.573, 2.55, -4.994], [-1.573, 5.681, -4.994], [1.573, 5.109, -3.178], [1.573, 3.217, -3.178], [-1.573, 5.109, -3.178], [-1.573, 3.217, -3.178], [0.0, 2.55, -2.27], [0.0, 0.584, -2.27], [0.0, 7.647, -2.27], [0.0, 5.681, -2.27], [0.0, 0.012, -0.454], [0.0, 8.314, -0.454], [0.0, 5.109, -0.454], [0.0, 3.217, -0.454], [1.573, 2.55, 0.454], [-1.573, 5.681, 0.454], [-1.573, 2.55, 0.454], [1.573, 5.681, 0.454], [-1.573, 5.109, 2.27], [-1.573, 3.217, 2.27], [1.573, 5.109, 2.27], [1.573, 3.217, 2.27], [0.0, 7.647, 3.178], [0.0, 5.681, 3.178], [0.0, 2.55, 3.178], [0.0, 0.584, 3.178], [0.0, 5.109, 4.994], [0.0, 3.217, 4.994], [0.0, 0.012, 4.994], [0.0, 8.314, 4.994], [-1.573, 2.554, 5.902], [1.573, 5.689, 5.897], [1.573, 2.554, 5.901], [-1.573, 5.688, 5.899], [-1.573, 5.112, 7.695], [1.573, 5.111, 7.692], [1.573, 3.216, 7.737], [-1.573, 3.217, 7.737], [0.002, 5.69, 8.591], [-0.003, 0.593, 8.593], [0.0, 2.554, 8.647], [0.0, 7.652, 8.648], [0.004, 5.115, 10.375], [-0.005, 10.214, 10.376], [-0.001, 3.226, 10.486], [0.001, 8.325, 10.486], [-1.572, 5.723, 11.234], [1.57, 5.708, 11.27], [1.574, 7.71, 11.449], [-1.573, 7.728, 11.458], [-1.578, 5.258, 13.206], [1.573, 5.272, 13.271], [-1.563, 3.314, 13.289], [1.56, 3.338, 13.29], [0.017, 1.107, 13.705], [-0.023, 6.18, 13.737], [-0.032, 2.868, 14.866], [0.019, 7.978, 14.86], [-1.622, 7.127, 15.973], [1.617, 7.083, 16.026], [0.043, 4.572, 16.041], [-0.065, 9.698, 15.938], [-0.026, 6.295, 17.107], [-1.615, 3.811, 17.192], [1.612, 3.75, 17.318], [0.055, 1.044, 17.216], [0.126, 7.984, 18.636], [-1.414, 5.469, 18.646], [1.51, 5.53, 18.492], [-0.052, 2.927, 18.454], [0.243, 4.522, 19.931], [1.824, 7.086, 19.913], [-1.578, 7.276, 19.843], [0.026, 9.826, 19.814], [0.115, 6.362, 21.073], [-1.516, 3.82, 21.035], [1.922, 3.766, 21.305], [0.309, 1.178, 21.306], [0.198, 3.029, 22.42], [1.76, 5.593, 22.522], [-1.171, 5.389, 22.557], [0.372, 7.935, 22.572]]}}], "notes_on_the_results": {"notes": ["at this strain the contact's ideal crystal is unstable, and distorts in the cell as it does in the bulk; the interface energy is rough, since a thin film needn't distort just as that bulk does, and each 0.03 eV an atom between them is worth about 0.3 J/m², or 31% of a typical 1 J/m²", "at electron barriers under 0.21 eV the Fermi level is inside r²SCAN's own conduction band, whose electrons may hold the barrier up", "a negative interface energy may mean that the two crystals gain by reacting, or may come from where a free chemical potential was put in its range. The barrier is that of the arrangements found, and another search could give a different one", "the search could add or remove atoms at the chemical potentials given, as if from a reservoir, and the interface energy includes what that gained; had the two crystals been their only source, with pure elements left over or the alloy's proportions shifted, the same cells would give 0.80 J/m², or less if those elements reacted in turn"]}, "run_times": ["structure search with the learned potential PET-MAD, 4 runs (116 to 220 atoms): 474 to 908 s each on 16 vCPUs (AMD EPYC).", "r²SCAN relaxation in our DFT code, 2 runs (116 atoms): 457 to 540 s each on 16 vCPUs (AMD EPYC).", "r²SCAN single point in our DFT code (116 atoms): 485 s on 16 vCPUs (Intel Xeon).", "r²SCAN single point in our DFT code (116 atoms): 148 s on 16 vCPUs (AMD EPYC).", "relaxation of the strained bulk contact with the learned potential PET-MAD, 2 runs (2 atoms): 12 to 13 s each on 4 vCPUs (AMD EPYC).", "relaxations of a shaken bulk supercell with the learned potential PET-MAD, 2 runs (32 atoms): 29 to 40 s each on 16 vCPUs (AMD EPYC).", "r²SCAN relaxation of a bulk supercell of the contact in our DFT code, 2 runs (32 atoms): 52 to 109 s each on 16 vCPUs (AMD EPYC, Intel Xeon).", "r²SCAN single point of a bulk supercell of the contact in our DFT code, 4 runs (32 atoms): 6 to 59 s each on 16 vCPUs (AMD EPYC, Intel Xeon).", "r²SCAN single points of the bulk references in our DFT code (2 atoms): 4 s on 16 vCPUs (AMD EPYC)."]}